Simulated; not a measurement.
{"formula": "Pr(SO4)Cl", "space_group": "P2_1/c", "property": "band gap under pressure", "method": {"name": "r²SCAN, from cells of slightly less and more volume with the shape and atoms relaxed, at 0 K", "program": "our DFT code", "known_error": "In our tests of r²SCAN on nine mostly stiff crystals without moments, the gap's dE/d ln V was on average 1.0 eV from the measured one and its dE/dP 7 meV per GPa, though a soft crystal's error per GPa can be many times that; none of those tests used our PAW files with 4f in the core."}, "notes": ["The remaining notes are on the crystal's structure and ground state.", "Pr is calculated as trivalent, with its 4f electrons held in the core, so their moment and levels are left out. Its PAW file is pslibrary's, regenerated with an added f projector that was set by agreement with VASP.", "Pr's filled 4f level can really lie above the anions' bands, and narrow the gap greatly.", "The gap in r²SCAN is usually too narrow, unless a real 4f level lies inside it."], "caution": "Some of these results are doubtful; see the notes after them.", "structure": {"cell": {"a": 6.702, "b": 8.12, "c": 8.584, "beta": 114.07}, "sites": [["Pr", "4e", 0.1141, 0.1954, 0.2243], ["S", "4e", 0.278, 0.583, 0.0652], ["Cl", "4e", 0.2324, 0.0358, 0.9717], ["O", "4e", 0.1273, 0.6854, 0.112], ["O", "4e", 0.1768, 0.5821, 0.8726], ["O", "4e", 0.2892, 0.0877, 0.6236], ["O", "4e", 0.494, 0.6573, 0.1266]], "relaxed_in": "r²SCAN", "starting_structure": "a calculated one from the Materials Project"}, "values": {"gap_slope_with_pressure_meV_per_GPa": null, "gap_slope_with_log_volume_eV": null, "least_direct_gap_slope_with_log_volume_eV": null, "hydrostatic_bulk_modulus_GPa": 60.2}, "ground_state": {"method": "r²SCAN", "program": "our DFT code", "energy_above_hull_meV_per_atom": 0, "band_gap_eV": 5.33, "magnetic_order_without_4f_moments": "none"}, "notes_on_the_results": {"notes": ["With 2% less and more volume (steps of 0.02 in ln V), and the shape and atoms relaxed, the pressure changes by +1.30 and −1.11 GPa, which is a bulk modulus of 60.2 GPa. Each 1% of volume changes a by 0.25%, b by 0.25% and c by 0.53%, and the angles too.", "The r²SCAN gap changes by +63 meV when squeezed and by −85 meV when stretched. Those make no single slope. The squeezed side alone gives a dE/d ln V of −3.13 eV and the stretched side −4.27, and neither counts as a result.", "The least direct gap changes by +63 meV when squeezed and by −85 meV when stretched. Those make no single slope. The squeezed side alone gives a dE/d ln V of −3.13 eV and the stretched side −4.27, and neither counts as a result."]}, "run_times": {"this_property": ["Our DFT code, r²SCAN relaxation in a fixed cell, 9 runs (28 atoms, 96 k-points): from 26 s to 41 s (both of those: 6 steps) on 16 vCPUs (AMD EPYC), summing to 4.8 min.", "Our DFT code, r²SCAN single point with band energies, 3 runs (28 atoms, 24 k-points, bands at 38 k-points): 9 to 12 s each on 16 vCPUs (AMD EPYC), summing to 31 s.", "Together these used 85 vCPU-minutes."]}}